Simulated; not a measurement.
{"formula": "Ti5NbIn4", "space_group": "P4/mmm", "property": "plasma frequency and Fermi velocity", "method": {"name": "r²SCAN", "program": "The DFT code and BoltzTraP2 26.3.1", "known_error": "In our tests on 28 metals, its plasma frequencies missed the measured ones by 13% in the median and were mostly too high, most of all in the magnets Fe and FeSn, at 1.7 and 2.6 times the measured."}, "notes": ["BoltzTraP2 interpolated the bands from 275 irreducible k-points. The sums over the Fermi surface are at 300 K, without spin–orbit coupling. The plasma frequency is Drude's, unscreened. All electrons are taken to have one mean free path λ, which isn't calculated. Correlations that make electrons heavier are left out.", "These are the figures of the magnetic order that is given, and can change much with that order.", "The remaining notes are on the crystal's structure and ground state.", "r²SCAN can give a metal moments that are too large, or that the real one lacks, and can choose the wrong order."], "caution": "The crystal's structure or ground state is in some doubt; see the notes after the results.", "structure": {"cell": {"a": 3.473, "c": 15.735}, "sites": [["Ti", "1a", 0, 0, 0], ["Ti", "2g", 0, 0, 0.1978], ["Ti", "2g", 0, 0, 0.408], ["Nb", "1d", 0.5, 0.5, 0.5], ["In", "2h", 0.5, 0.5, 0.0995], ["In", "2h", 0.5, 0.5, 0.3044]], "relaxed_in": "r²SCAN", "starting_structure": "a calculated one from the Alexandria database"}, "values": {"plasma_frequency_eV": 2.65, "rms_fermi_velocity_1e5_m_per_s": 2.89, "resistivity_times_mean_free_path_1e-16_ohm_m2": 22.7, "lowest_plasma_frequency_eV": 0.85, "highest_plasma_frequency_eV": 3.19, "resistivity_times_mean_free_path_along_best_axis_1e-16_ohm_m2": 15.8, "resistivity_times_mean_free_path_along_worst_axis_1e-16_ohm_m2": 186, "spin_polarisation_of_current_percent": -11}, "ground_state": {"method": "r²SCAN", "program": "dft", "energy_above_hull_meV_per_atom": 72, "magnetic_order": "ferrimagnetic"}, "notes_on_the_results": {"notes": ["The plasma frequency is 3.19 eV in the ab plane and 0.85 along c, with a root mean square of 2.65.", "The resistivity times λ is 15.8 × 10⁻¹⁶ Ω m² in the ab plane and 186 along c, with a harmonic mean of 22.7.", "The mean plasma frequency is 1.77 eV for the majority spin and 1.97 eV for the minority spin, which add in squares. In these sums the two spins have 0.39 and 0.22 states per eV and atom, with root-mean-square velocities of 2.43 and 3.55 × 10⁵ m/s. With one relaxation time, the current's spin polarisation is 11%, in favour of the minority spin.", "The remaining notes are on the crystal's structure and ground state.", "Started from a learned potential's guess instead, DFT relaxes the crystal into another form, with space group P4/mmm and 19.02 Å³ per atom, which is 10 meV per atom lower, and which the energy above the hull doesn't count.", "Against the structure on which the magnetic orders were first compared, the lowest one's relaxation strains the crystal by up to 2.8%."]}, "run_times": {"this_property": ["r²SCAN single point with band energies, 5 runs (10 atoms, 484 k-points, spin-polarised): from 15 s (bands at 56 k-points) to 35 s (bands at 275 k-points) on 16 vCPUs (AMD EPYC), summing to 2.0 min.", "BoltzTraP2, band interpolation and Boltzmann transport, 3 runs (10 atoms, 19 bands): from 6 s (56 irreducible k-points) to 6 s (275 irreducible k-points) on 4 vCPUs (AMD EPYC), summing to 18 s.", "Together these used 34 vCPU-minutes."]}}